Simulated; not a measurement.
{"film": "amorphous In–Ga–Zn oxide (In:Ga:Zn = 1:1:2)", "defect": "one added H", "method": "Plane-wave PAW DFT in VASP 6.6.1, with the potentials In_d, Ga_d_GW, Zn, O and H, at 450 eV, in a periodic amorphous cell of about 72 metal atoms, made self-consistent at the one k-point (¼, ¼, ¼). Each run begins with a rough one in PBEsol, which in a charged cell gives a BRMIX warning, as it starts from neutral atoms. Every run is a single point at a structure that r²SCAN relaxed in our DFT code, in a cell that a learned potential had quenched. A defect's structure is a minimum from a search about one site. It needn't be the lowest there, nor its charge the stable one. The cell has one defect for about 100 O, and a uniform background cancels any charge. Its O are matched to the perfect film's by the least movement, which also names any vacant site, and a distance from the defect is from the nearest of that site and its H. The O K edge is the absorption of X-rays by one O's 1s electron, in the dipole approximation, as the mean of three polarisations. The cell is made self-consistent, without spin, with a whole 1s electron or half of one taken from that O and from the cell, in the meta-GGA r²SCAN or LAK. With that density held, the empty levels are found at four special k-points. A line's energy is its level, plus the cost in total energy of the whole hole in the same functional, plus one constant for each method, which puts crystalline ZnO's highest peak at 537.6 eV, the median of seven published spectra, which span 1.1 eV. Lines are Gaussians, 1 eV wide at half height, and there are no vibrations or excitations of a second electron. Everything is for 528 to 548 eV. The edge is where the cross-section first reaches 0.25 Mb, the mean energy is weighted by it, and a peak is a maximum that stands out by 3% of the highest. An initial-state shift is the depth of r²SCAN's 1s level with no hole, less the mean in the perfect cell. For that, the levels of the half of the atoms that lie furthest from the defect are aligned with the perfect cell's. The O is the hydroxyl's, or at a vacancy the one within 4 Å whose level the vacancy changes most, up or down. It's compared with the O at the same site of the perfect film. A film's spectrum would be the mean over all its O. The initial-state shifts aren't corrected for the charged defect's periodic images or background. In, Ga and Zn count as bonded to O within 2.65, 2.35 and 2.5 Å, and to H within 2.45, 2.2 and 2.25, and H to O within 1.3.", "film's_making": "The film is modelled by 8 cubic, periodic and stoichiometric cells of 162 atoms, with no surface and no hydrogen of their own. A learned potential cooled each from a melt, at 30 K/ps from 1,900 to 700 K, at no pressure. Most compositions were cooled more slowly, but those like this one then tend to crystallise. r²SCAN relaxed the cells to zero pressure, though a cube keeps a shear stress of about 1 GPa, and aged them: it put a vacancy (neutral, and +2) or a proton at each O, or a hydride beside each metal atom, relaxed, undid that and relaxed again, and kept any form that was over 0.04 eV lower with no O–O or metal–metal bond. A wider search can still find lower ones. A sputtered or ALD film isn't made so, and its structure may differ.", "known_errors": "At three sites in r²SCAN with a whole hole, a 3×3×3 mesh in place of the four k-points changed the cross-section by 1% on average, and moved the edge and peaks by at most 0.1 eV, though a faint peak can come or go. No larger cell was tried, and no second code has repeated a spectrum.", "lab_check": "Six measured peaks of crystalline β-Ga₂O₃, In₂O₃ and Mg(OH)₂ were compared with our nearest ones. On the scale that we had fixed beforehand, from the highest peaks of ZnO and MgO, r²SCAN's with a whole hole were 1.0 eV off on average, or 30% of the peaks' spacing, which misses our bar of 15%. That matched different peaks of MgO, so after seeing the spectra we set the scale here on ZnO alone. On it the miss is 0.5 eV (15%) with a whole hole in either functional, which is no fresh test. Half a hole does as well on the oxides, but gives no separate first peak in the hydroxide. The heights weren't checked, and we found no measured spectrum of a film like these or of a defect.", "series": "O K edges: added H atoms in amorphous In–Ga–Zn oxide (In:Ga:Zn = 1:1:2)", "cell": {"name": "cell 5, site 159", "atoms_with_no_defect": "In18 Ga18 Zn36 O90", "side_Å": 12.83, "film's_density_g/cm³": 5.67}, "charge": "+1", "hydrogen_is": "a hydroxyl", "atoms_within_4_Å_of_the_defect_or_described_below,_by_their_numbers_in_this_cell,_xyz_in_Å": "H 162: 0.00 0.00 0.00; O 147: -0.07 0.89 -0.42; O 159: -0.22 -1.67 0.48; Zn 45: 0.75 0.46 -2.28; Zn 68: -1.99 1.67 -0.01; Ga 21: -1.74 -1.18 1.54; O 136: -2.71 -0.12 0.36; In 3: 1.31 2.46 0.04; Ga 27: 1.26 -1.99 1.52; O 134: 2.13 -0.83 -1.67; O 110: 2.53 -0.64 1.39; O 158: -1.43 -0.08 3.03; O 149: 0.82 2.42 2.17; Zn 63: -0.37 -3.26 -0.78; Ga 26: 3.34 -0.53 -0.27; O 87: -0.64 -0.42 -3.33; O 90: 1.52 2.29 -2.16; Zn 53: -0.83 1.83 2.98; Zn 39: -2.09 -1.43 -2.62; O 84: -1.75 2.87 1.57; O 122: 0.95 -1.75 3.32; O 80: -2.34 2.86 -1.44", "O": "atom 147", "is": "a hydroxyl's O", "neighbours_(and_how_many_O_each_metal_has)": "Zn at 2.08 Å (4 O), Zn at 2.11 Å (4 O), In at 2.13 Å (5 O); H at 0.988 Å", "from_the_defect_Å": 0.99, "in_the_perfect_film": "Zn at 1.92 Å (4 O), Zn at 1.95 Å (4 O), In at 2.02 Å (5 O)", "moved_from_there_Å": 0.17, "initial-state_shift_in_r²SCAN_eV": 1.12, "of_which_the_change_from_the_perfect_film_eV": 1.77, "absorption_in_the_perfect_film": {"cross-section_in_Mb_at_every_0.5_eV_from_528_eV": {"r²SCAN, whole hole": "0.00 0.00 0.00 0.01 0.06 0.17 0.27 0.40 0.56 0.66 0.67 0.63 0.65 0.67 0.66 0.63 0.63 0.65 0.66 0.70 0.74 0.73 0.68 0.65 0.62 0.54 0.45 0.41 0.40 0.40 0.43 0.45 0.47 0.45 0.45 0.45 0.44 0.42 0.40 0.36 0.32", "r²SCAN, half a hole": "0.00 0.00 0.01 0.03 0.09 0.18 0.30 0.47 0.64 0.73 0.69 0.65 0.67 0.71 0.71 0.70 0.71 0.69 0.74 0.81 0.90 0.89 0.82 0.78 0.75 0.65 0.57 0.52 0.52 0.53 0.54 0.57 0.55 0.53 0.53 0.53 0.51 0.49 0.45 0.39 0.37", "LAK, whole hole": "0.00 0.00 0.00 0.02 0.08 0.18 0.29 0.43 0.58 0.66 0.64 0.61 0.63 0.65 0.65 0.63 0.64 0.64 0.64 0.67 0.71 0.70 0.65 0.62 0.58 0.50 0.42 0.39 0.38 0.39 0.43 0.44 0.45 0.44 0.44 0.45 0.43 0.41 0.38 0.35 0.31"}, "peaks_in_eV_(and_Mb)": {"r²SCAN, whole hole": "532.8 (0.68), 534.6 (0.67), 538.2 (0.74), 543.9 (0.47)", "r²SCAN, half a hole": "532.5 (0.73), 534.7 (0.72), 538.2 (0.91), 543.5 (0.57)", "LAK, whole hole": "532.6 (0.66), 534.7 (0.65), 538.2 (0.72), 545.4 (0.45)"}, "edge_eV": {"r²SCAN, whole hole": 530.89, "r²SCAN, half a hole": 530.82, "LAK, whole hole": 530.84}, "mean_energy_eV": {"r²SCAN, whole hole": 538.65, "r²SCAN, half a hole": 538.8, "LAK, whole hole": 538.57}}, "absorption_with_the_defect": {"cross-section_in_Mb_at_every_0.5_eV_from_528_eV": {"r²SCAN, whole hole": "0.00 0.00 0.00 0.00 0.00 0.00 0.00 0.00 0.03 0.10 0.19 0.29 0.44 0.57 0.63 0.64 0.66 0.76 0.89 1.03 1.17 1.39 1.55 1.33 0.99 0.88 0.72 0.55 0.52 0.54 0.49 0.39 0.32 0.31 0.33 0.33 0.32 0.33 0.34 0.35 0.36", "r²SCAN, half a hole": "0.00 0.00 0.00 0.00 0.00 0.00 0.00 0.01 0.05 0.12 0.22 0.37 0.50 0.56 0.55 0.49 0.48 0.54 0.62 0.68 0.79 0.96 1.25 1.44 1.49 1.51 1.29 1.02 0.90 0.82 0.69 0.55 0.48 0.48 0.47 0.44 0.42 0.41 0.41 0.42 0.41", "LAK, whole hole": "0.00 0.00 0.00 0.00 0.00 0.00 0.00 0.00 0.03 0.10 0.18 0.28 0.44 0.57 0.63 0.66 0.69 0.78 0.89 1.02 1.16 1.34 1.48 1.29 0.96 0.85 0.71 0.54 0.50 0.52 0.49 0.39 0.32 0.30 0.32 0.33 0.32 0.32 0.33 0.35 0.35"}, "peaks_in_eV_(and_Mb)": {"r²SCAN, whole hole": "539.0 (1.55)", "r²SCAN, half a hole": "534.6 (0.56), 540.3 (1.52)", "LAK, whole hole": "539.0 (1.48)"}, "edge_eV": {"r²SCAN, whole hole": 533.31, "r²SCAN, half a hole": 533.1, "LAK, whole hole": 533.37}, "mean_energy_eV": {"r²SCAN, whole hole": 539.52, "r²SCAN, half a hole": 540.21, "LAK, whole hole": 539.5}}, "change_from_the_perfect_film_eV": {"edge": {"r²SCAN, whole hole": 2.42, "r²SCAN, half a hole": 2.28, "LAK, whole hole": 2.53}, "mean energy": {"r²SCAN, whole hole": 0.88, "r²SCAN, half a hole": 1.41, "LAK, whole hole": 0.93}}, "run_times": ["r²SCAN ground state, with core levels and field gradients, in VASP, 2 runs (162 to 163 atoms): 559 to 745 s each on 16 vCPUs (AMD EPYC).", "r²SCAN single point with a core hole, and its absorption at that density, in VASP, 2 runs (162 to 163 atoms): 1,490 to 2,512 s each on 16 vCPUs (AMD EPYC).", "r²SCAN single point with half a core hole, and its absorption at that density, in VASP, 2 runs (162 to 163 atoms): 1,174 to 1,431 s each on 16 vCPUs (AMD EPYC, Intel Xeon).", "LAK single point with a core hole, and its absorption at that density, in VASP, 2 runs (162 to 163 atoms): 1,214 to 2,195 s each on 16 vCPUs (AMD EPYC, Intel Xeon).", "LAK ground state, with core levels and field gradients, in VASP, 2 runs (162 to 163 atoms): 755 to 1,972 s each on 16 vCPUs (AMD EPYC)."]}